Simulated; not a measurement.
{"formula": "FePtCl6", "space_group": "C2/c", "property": "magnetic ordering temperature, exchange couplings and magnons", "method": {"name": "r²SCAN+U+rVV10 (U = 2.5 eV on Fe) fit to collinear orders' energies, with a classical Monte Carlo", "program": "The DFT code and UppASD 6.0.2", "known_error": "On oxides and fluorides with a U it was mostly too low, and came within a quarter of the measured ordering temperature for 7 of 9 in our first test but only 1 of 11 in a second, where it gave 0.1 to 2 times the measured one, and it was far too high for a ferromagnetic iodide."}, "notes": ["These values belong to the calculated collinear order, which may well not be the real one, and another order would have others.", "The couplings are from the energies of collinear orders, with the relaxed crystal held. 15 runs were made, in cells of up to 32 atoms. The k-meshes have 15 to 30 points.", "The model leaves out anisotropy, which can hold a collinear order against a small gain.", "The Curie–Weiss temperature is much rougher than an ordering temperature, and can have the wrong sign where couplings compete.", "A coupling's neighbours are the number of such pairs that an atom of its first site has, on average.", "With the same couplings, quantum spins S would have mean-field and Curie–Weiss temperatures (S + 1)/S times as large as these classical ones.", "With a U the couplings and magnons may still be too strong. Classical spins order too low, which can hide that in the temperature.", "The values leave out spin–orbit coupling.", "The remaining notes are on the crystal's structure and ground state.", "In our tests on five chlorides and bromides, the gap in r²SCAN with a U was up to 1.5 eV too narrow.", "r²SCAN+U+rVV10 can choose the wrong magnetic order, or give one to a crystal that really has none."], "caution": "Some of these results are doubtful; see the notes after them.", "values": {"neel_temperature_K": null, "mean_field_temperature_K": null, "curie_weiss_temperature_K": -3.9, "model_keeps_the_order": false, "magnon_bandwidth_meV": null, "mean_spins_with_what_they_induce_μB": {"Fe": 4.0}, "chief_couplings": [{"pair": "Fe–Fe", "distance_Å": 5.67, "neighbours": 2, "spins": "opposed", "J_meV": -0.04}, {"pair": "Fe–Fe", "distance_Å": 6.1, "neighbours": 2, "spins": "parallel", "J_meV": 0.04}, {"pair": "Fe–Fe", "distance_Å": 6.15, "neighbours": 4, "spins": "parallel", "J_meV": -0.09}, {"pair": "Fe–Fe", "distance_Å": 8.32, "neighbours": 2, "spins": "opposed", "J_meV": -0.13}, {"pair": "Fe–Fe", "distance_Å": 8.32, "neighbours": 2, "spins": "opposed", "J_meV": -0.11}, {"pair": "Fe–Fe", "distance_Å": 8.32, "neighbours": 2, "spins": "opposed", "J_meV": -0.09}]}, "structure": {"cell": {"a": 6.1, "b": 10.672, "c": 11.333, "beta": 90.06}, "sites": [["Fe", "4e", 0, 0.0032, 0.25], ["Pt", "4e", 0, 0.3337, 0.25], ["Cl", "8f", 0.1489, 0.177, 0.1317], ["Cl", "8f", 0.1637, 0.4867, 0.1313], ["Cl", "8f", 0.1889, 0.1621, 0.6302]], "relaxed_in": "r²SCAN+U+rVV10 (U = 2.5 eV on Fe)", "starting_structure": "a calculated one from the Open Quantum Materials Database"}, "ground_state": {"method": "r²SCAN+U+rVV10", "program": "dft", "energy_above_hull_meV_per_atom": 0, "magnetic_order": "antiferromagnetic"}, "notes_on_the_results": {"notes": ["Those differ slightly, which adds to the error of any difference between the runs, and can by itself fail a check.", "They are fitted to E = −Σ J e·e over pairs of unit vectors, so a positive J favours parallel spins. There are 6 couplings, out to 8.3 Å, which take in those of longer bonds. The fit has no separate term for one bond within that reach, at 8.33 Å, so its coupling is either missing or taken in by others. The fit misses the energies by 0.01 meV per spin, where those energies span 0.76 meV per spin.", "All of one atom's couplings add up to: Fe +0.44 meV. In such a sum each counts as positive where it favours this order. In the model, parallel spins lie 0.72 meV per spin above this order, with the structure held.", "Cooled in UppASD, the model ends in a spiral or canted state, 0.09 meV per spin below this order. That gain is 28.7% of the cooled state's energy. In that state the Fe–Fe pairs at 6.15 Å that are parallel in this order have a mean cosine of −0.50, and the Fe–Fe pairs at 8.32 Å that are opposed in this order have a mean cosine of −0.54.", "In a classical Monte Carlo (UppASD) the cooled state orders at 1.4 K, against 2.4 K in mean field. Since that state isn't the collinear order that was calculated, neither of its temperatures is given as a value."]}, "run_times": {"this_property": ["r²SCAN+U+rVV10 single point, 14 runs (spin-polarised): from 8 s (16 atoms, 30 k-points) to 4.9 min (32 atoms, 16 k-points) on 16 vCPUs, summing to 14 min.", "r²SCAN+U+rVV10 single point (32 atoms, 16 k-points, spin-polarised): 31 s on 16 vCPUs (AMD EPYC).", "UppASD, classical Heisenberg Monte Carlo temperature scan with the model's ground state (2 spins and 14 couplings per cell, supercells of some thousands of spins): 21 s on 16 vCPUs (Intel Xeon).", "Together these used 4.0 vCPU-hours."]}}